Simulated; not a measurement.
{"formula": "Mn3Zn5", "space_group": "Cmmm", "property": "magnetic ground state among collinear orders", "method": {"name": "r²SCAN", "program": "dft", "known_error": "On metals of V to Ni other than oxides and halides in our tests, it told rightly whether a magnet has a net moment or is an antiferromagnet in 82 of 96, made strong magnets' net moments 14% too large on average, and gave moments to 13 of 22 that have no magnetic order. Its competing phases and elements may have used any of our builds. Put on one zero, their energies agreed within 0.13 meV per atom in nine of ten, but about one magnetic run in fifty ended in another state."}, "notes": ["The moments are spins alone, and a site's is that within a sphere whose radius is about 0.4 of its atom's shortest bond.", "A label such as Mn1 counts that element's sites, in the structure's order.", "Moments that are too large can reverse the polarisation's sign, as they do in iron.", "In our tests r²SCAN made most magnetic metals' net moments too large, a few by over half. A weak moment can be several times too large, and even a large one may not be real.", "r²SCAN's large moments on Mn made several metals' volumes over 5% too large in our tests."], "caution": "Some of these results are doubtful; see the notes after them.", "structure": {"cell": {"a": 7.604, "b": 7.902, "c": 3.749}, "sites": [["Mn", "2a", 0, 0, 0], ["Mn", "4j", 0, 0.2543, 0.5], ["Zn", "2b", 0.5, 0, 0], ["Zn", "4e", 0.25, 0.25, 0], ["Zn", "4h", 0.246, 0, 0.5]], "relaxed_in": "r²SCAN", "starting_structure": "a calculated one from the Alexandria database"}, "values": {"magnetic_order": "ferrimagnetic", "kind_of_order_is_decided_in_this_method": false, "net_moment_μB_per_formula_unit": 3.7, "magnetisation_T": 0.38, "site_moments_μB": {"Mn1": 3.74, "Mn2": [3.65, -3.69]}, "spin_polarisation_at_fermi_level_percent": -12, "list_of_orders": [{"order": "the ground state's order (spins opposed in half of the Mn1–Mn2 pairs at 2.75 Å, none of the Mn1–Mn1 pairs at 3.75 Å and all of the Mn2–Mn2 pairs at 3.80 Å)", "energy_meV_per_magnetic_atom": -23}, {"order": "spins opposed in none of the Mn1–Mn2 pairs at 2.75 Å, none of the Mn1–Mn1 pairs at 3.75 Å and half of the Mn2–Mn2 pairs at 3.80 Å", "energy_meV_per_magnetic_atom": -6.9}, {"order": "parallel spins", "energy_meV_per_magnetic_atom": 0}, {"order": "spins opposed in all of the Mn1–Mn2 pairs at 2.75 Å, none of the Mn1–Mn1 pairs at 3.75 Å and none of the Mn2–Mn2 pairs at 3.80 Å", "energy_meV_per_magnetic_atom": 55}]}, "ground_state": {"method": "r²SCAN", "program": "dft", "energy_above_hull_meV_per_atom": 22}, "notes_on_the_results": {"notes": ["By their coarse meshes of k-points, the list's energies can be several meV off.", "The polarisation is averaged over about 0.1 eV, and is negative since it favours the minority spin.", "The magnetic order is undecided, since the lowest states are too close to rank with confidence. One of them has a net moment of 11.2 μB per formula unit, and the values are for another. Spins are opposed in half of the Mn1–Mn2 pairs at 2.75 Å and in none of the Mn1–Mn1 pairs at 3.75 Å.", "This is the lowest state found from 21 collinear starts. The list's distances and energies, per Mn, are from rougher runs with fewer k-points, on one structure close to the final one. With the two compared states relaxed and with the full k-points, this state lies 1.0 meV per Mn below parallel spins. The list leaves out further states, from +6.3 up.", "By our own fit to the orders' energies, the couplings compete. So a non-collinear order, which this search leaves out, is likely to be lower.", "In its magnetic order, a distortion shifts atoms by up to 0.05 Å, which is averaged out in the structure that is given."]}}